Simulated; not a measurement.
{"formula": "GeNb3(PO4)6", "space_group": "R3", "property": "refractive index and optical absorption", "method": {"name": "r²SCAN by independent particles, moved to HSE06's gap, without excitons, local fields, phonons or spin–orbit coupling", "program": "dft"}, "notes": ["Optical spectrum by independent particles, in the DFT code with r²SCAN, without excitons, local fields, phonons or spin–orbit coupling. Every transition is moved up by 0.53 eV, which makes the least direct gap 0.65 eV, as in HSE06. That is also its band gap.", "Coordinates of k are in the reciprocal axes of the conventional cell.", "The remaining notes are on the crystal's structure and ground state.", "r²SCAN can choose the wrong magnetic order, or give one to a crystal that really has none."], "caution": "Some of these results are doubtful; see the notes after them.", "structure": {"cell": {"a": 8.596, "c": 21.894}, "sites": [["Ge", "3a", 0, 0, -0.0011], ["Nb", "3a", 0, 0, 0.2159], ["Nb", "3a", 0, 0, 0.4968], ["Nb", "3a", 0, 0, 0.7125], ["P", "9b", 0.0088, 0.2797, 0.1017], ["P", "9b", 0.0162, 0.7171, 0.6063], ["O", "9b", -0.0038, 0.8069, 0.2637], ["O", "9b", 0.0489, 0.2173, 0.7607], ["O", "9b", 0.0299, 0.8255, 0.5487], ["O", "9b", 0.0571, 0.2018, 0.0472], ["O", "9b", 0.1604, 0.7018, 0.3275], ["O", "9b", 0.164, 0.4719, 0.1101], ["O", "9b", 0.1565, 0.4816, 0.8275], ["O", "9b", 0.1934, 0.7216, 0.6146]], "relaxed_in": "r²SCAN", "starting_structure": "a guess, made by putting other elements into another crystal's structure, and relaxing or resizing it with learned potentials"}, "values": {"refractive_index_at_589_nm": null, "onset_of_direct_absorption_at_1_per_μm_eV": null}, "ground_state": {"method": "r²SCAN", "program": "dft", "energy_above_hull_meV_per_atom": 1, "magnetic_order": "ferromagnetic"}, "notes_on_the_results": {"notes": ["The unshifted direct gap is under 0.15 eV. The dipoles grow as one over that gap, and a shift doesn't shrink them, so the absorption near the edge can be far too high. So none of the figures in these notes is given as a value.", "The transition across r²SCAN's least direct gap, at a point near k = (0.17, 0.06, 0), is weak: its Kane energy 2|p|²/m is 0.05 eV, as a mean over polarisations (0.02 across c and 0.12 along c). No transition at that point up to 3.0 eV higher has a mean Kane energy of 1 eV. But absorption is strong just above that gap, from transitions at other k-points, so this one doesn't describe the edge, which is given no Kane energy.", "Averaged over polarisations, absorption reaches 1 per μm (10⁴ cm⁻¹) at 0.65 eV, which is at the band gap of 0.65 eV, and 10 per μm at 0.67 eV. At 589 nm (2.10 eV) there is none.", "Up to 8 eV, the mean ε₂ has peaks of 8.8 at 0.8 eV and 3.9 at 5.2 eV.", "With the ions held, the mean permittivity is 6.00 in the static limit, for a long-wave index of 2.45 and a birefringence of 0.928. At 589 nm the mean refractive index is 1.68 (1.78 across c and 1.46 along c), with a birefringence of 0.320. That photon's energy lies above the direct gap, so the index there is the real part of a complex one, and can change fast with the wavelength. The mean index rises by 0.1489 from 656 to 486 nm, for an Abbe number of 4.6, which doesn't count, since the crystal absorbs at or near those wavelengths.", "Sunlight (AM1.5G) offers 61.1 mA/cm² above the band gap of 0.65 eV, of which a film 500 nm thick on a mirror, with no reflection at its front, absorbs 30.7. With only the radiative loss of a perfect absorber with that gap, the film's efficiency would be 10.2%.", "The shift exceeds the gap that it corrects, so the strength of the absorption near the edge is uncertain. In a magnet one shift for all transitions is crude, and those within an ion's own shell, which colour many such crystals, are missing.", "HSE06 can hold up moments and open a false gap in a compound of a 4d or 5d metal that is really a metal, as many ruthenates and molybdates are.", "The remaining notes are on the crystal's structure and ground state.", "Without a U, the gap in r²SCAN of a compound with moments on an open d shell can be several times too narrow."], "on_the_method": {"known_error": "Our tests don't cover a spectrum that fails its checks."}}, "run_times": {"this_property": ["HSE06 single point with band energies, 2 runs (34 atoms, 16 k-points, spin-polarised): 1.9 min (bands at 3 k-points) and 2.1 min (bands at 4 k-points) on 16 vCPUs (AMD EPYC).", "PBEsol+U single point, 2 runs (34 atoms, 9 k-points, spin-polarised): 16 to 19 s each on 4 vCPUs (AMD EPYC).", "PBEsol+U search for the lowest filling of the orbitals (34 atoms, 9 k-points, spin-polarised, light settings): 2.7 min on 4 vCPUs (AMD EPYC).", "HSE06 single point with band energies (34 atoms, 16 k-points, bands at 4 k-points, spin-polarised): 5.5 min on 16 vCPUs (AMD EPYC).", "r²SCAN single point with independent-particle optics, 2 runs (34 atoms, 98 k-points, spin-polarised): 85 s (1 k-point for the optics, 54 empty bands) and 15 min (116 empty bands) on 16 vCPUs (AMD EPYC).", "Together these used 7.2 vCPU-hours."]}}